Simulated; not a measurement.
{"material": "amorphous ScYO₃ on GaN", "family": "amorphous insulators on GaN and silicon carbide", "design": {"channel": "GaN", "host": "Y", "guest": "Sc", "share": 0.5, "nitrogen": 0}, "what": "one cell of amorphous ScYO₃", "formula": "Sc20Y20O60", "method": "Quenched from the melt with the learned potential PET-MAD, which also gave the vibrations, and relaxed with its cell in r²SCAN (our DFT code). The gap with vibrations is from one snapshot, so its difference from the gap at rest is noisy. A gap is at Γ. It passes over one filled level for every 20 anions, and up to as many empty ones that are spread over fewer than ten atoms. The optical permittivity is from r²SCAN in VASP.", "check_against_measurements": {"summary": "Barriers for holes were compared with 18 photoemission values from three groups, mostly of simple oxides on GaN. A change of insulator within one group's values was 0.63 eV off, against 1.03 eV for predicting no change, but among the metal oxides alone it was hardly better than predicting no change. Barriers for electrons failed the same check (1.6 eV off, no better than no change), and oxynitrides, the interface's own dipole and the other properties are unchecked.", "properties": {"barrier for holes": {"bar": "missed, with an error in a change of 0.63 eV, where 0.5 was allowed and predicting no change gives 1.03", "least_change_taken_as_resolved": "0.65 eV"}}, "failed": {"barrier for electrons": "an error in a change of 1.63 eV, against a bar of 0.50 and 1.60 for predicting no change"}}, "known_limit": "Against 12 measured cases on GaN and SiC, ten of this method's conduction edges were within about 0.8 eV, as often high as low. MgO's was about 3 eV too low, and that of an oxide of Al and Ti 1.5 eV too high. So a change in the barrier for electrons between insulators was no better than predicting none.", "caveats": ["By our own rule, a cell is partly crystallised if its cations' strongest Bragg peak is over half a perfect crystal's. Glassy ones have 0.15 to 0.4 of it, and some lie between.", "The hybrid's gaps of these glasses can miss those of real films by about 2 eV either way. Silica's is 9.9 eV against a measured 8.9 (Afanas'ev and Stesmans, 2000), and MgO's barriers on GaN are 2.3 eV for holes and 0.1 for electrons, against a measured 1.2 and 2.8 (Supardan and colleagues, 2019)."], "quench_ps": 13.8, "partly_crystallised": false, "density_g_cm3": 4.358, "optical_permittivity_zz": 3.976, "gap_ev": {"r2scan": 4.17, "hse06": 5.205, "dielectric_dependent_pbe0": 5.959, "dielectric_dependent_pbe0_with_vibrations": 5.64}, "cations": {"Sc": {"anions_around": 5.4, "median_bond_angstrom": 2.089}, "Y": {"anions_around": 6.55, "median_bond_angstrom": 2.298}}, "largest_force_left_ev_angstrom": 0.049, "structure_from_learned_potential": {"lattice_angstrom": [[11.192, 0.0, 0.0], [0.0, 11.192, 0.0], [0.0, 0.0, 11.192]], "sites_fractional": [["Sc", 0.7077, 0.5412, 0.5331], ["Sc", 0.1441, 0.8909, 0.5994], ["Sc", 0.9101, 0.6418, 0.0066], ["Y", 0.3726, 0.6036, 0.8627], ["Y", 0.2171, 0.3476, 0.8102], ["O", 0.0529, 0.4291, 0.717], ["O", 0.3074, 0.5187, 0.4596], ["Sc", 0.6345, 0.8509, 0.5416], ["O", 0.4895, 0.0275, 0.8393], ["O", 0.9076, 0.325, 0.2258], ["O", 0.3203, 0.5011, 0.7077], ["O", 0.0492, 0.5545, 0.0892], ["O", 0.8027, 0.203, 0.5482], ["Sc", 0.8475, 0.3066, 0.4102], ["O", 0.3068, 0.4445, 0.961], ["O", 0.8601, 0.6536, 0.6119], ["O", 0.6182, 0.1804, 0.0558], ["O", 0.8177, 0.483, 0.4037], ["Y", 0.3484, 0.245, 0.2367], ["O", 0.4559, 0.8745, 0.0217], ["Y", 0.5572, 0.0139, 0.1257], ["O", 0.0321, 0.3227, 0.4465], ["Sc", 0.8673, 0.7895, 0.7551], ["O", 0.4055, 0.7544, 0.442], ["Y", 0.0483, 0.2205, 0.14], ["O", 0.633, 0.3575, 0.5014], ["Y", 0.5915, 0.8291, 0.8629], ["Sc", 0.6328, 0.1411, 0.883], ["O", 0.1751, 0.1226, 0.2804], ["O", 0.2793, 0.1556, 0.8282], ["O", 0.962, 0.8641, 0.6104], ["O", 0.2652, 0.6988, 0.9974], ["O", 0.5387, 0.6601, 0.1864], ["Y", 0.3919, 0.0724, 0.6772], ["O", 0.1999, 0.7172, 0.5845], ["Y", 0.4731, 0.5739, 0.3579], ["Y", 0.1201, 0.8104, 0.9207], ["Y", 0.4265, 0.3707, 0.5633], ["O", 0.8726, 0.4686, 0.9086], ["O", 0.6546, 0.6973, 0.4328], ["Sc", 0.7447, 0.2699, 0.1416], ["O", 0.066, 0.253, 0.9178], ["O", 0.7627, 0.7009, 0.8844], ["O", 0.7342, 0.1785, 0.3052], ["O", 0.0989, 0.8552, 0.4037], ["Sc", 0.2167, 0.5091, 0.1013], ["Sc", 0.8162, 0.997, 0.3147], ["Y", 0.956, 0.51, 0.2591], ["O", 0.7254, 0.9215, 0.1826], ["O", 0.6905, 0.9761, 0.9487], ["Sc", 0.9531, 0.7461, 0.4742], ["O", 0.8276, 0.615, 0.1611], ["O", 0.1579, 0.9925, 0.0123], ["Sc", 0.9223, 0.538, 0.7444], ["O", 0.5205, 0.5513, 0.5557], ["O", 0.2085, 0.9196, 0.7723], ["O", 0.502, 0.0301, 0.31], ["O", 0.7556, 0.4646, 0.6986], ["O", 0.7133, 0.8766, 0.7003], ["Y", 0.2187, 0.7004, 0.3781], ["Y", 0.5924, 0.1469, 0.4486], ["Y", 0.1605, 0.1718, 0.4812], ["O", 0.2445, 0.2923, 0.6123], ["O", 0.188, 0.352, 0.1819], ["O", 0.9991, 0.6804, 0.834], ["O", 0.2964, 0.8572, 0.2493], ["Sc", 0.6893, 0.4876, 0.8838], ["Y", 0.1185, 0.9437, 0.221], ["Sc", 0.375, 0.658, 0.602], ["Y", 0.0956, 0.0763, 0.8205], ["O", 0.5312, 0.2056, 0.648], ["O", 0.5431, 0.5822, 0.9383], ["O", 0.394, 0.2273, 0.4265], ["O", 0.6358, 0.3237, 0.843], ["O", 0.8651, 0.1889, 0.0286], ["O", 0.4549, 0.741, 0.7401], ["O", 0.7337, 0.9864, 0.4785], ["O", 0.8617, 0.8232, 0.3503], ["O", 0.8004, 0.1708, 0.7825], ["Sc", 0.8952, 0.2886, 0.8872], ["Sc", 0.3869, 0.9349, 0.4048], ["Sc", 0.3786, 0.7525, 0.1309], ["Y", 0.8561, 0.0392, 0.6386], ["O", 0.9509, 0.0437, 0.203], ["O", 0.47, 0.4084, 0.2382], ["O", 0.6863, 0.4244, 0.0663], ["O", 0.2685, 0.0044, 0.5257], ["O", 0.5041, 0.9702, 0.5439], ["O", 0.98, 0.81, 0.0603], ["Sc", 0.337, 0.03, 0.9555], ["Sc", 0.6945, 0.2953, 0.667], ["O", 0.3836, 0.1188, 0.0914], ["Sc", 0.5339, 0.4935, 0.0987], ["Y", 0.8649, 0.9712, 0.0275], ["Y", 0.7182, 0.7351, 0.2503], ["Y", 0.1348, 0.4633, 0.5412], ["O", 0.9451, 0.9431, 0.8422], ["O", 0.3062, 0.6089, 0.2235], ["O", 0.0533, 0.0844, 0.6275], ["O", 0.0517, 0.5994, 0.4075]]}, "structure_after_r2scan": {"lattice_angstrom": [[11.282, 0.044, -0.335], [0.044, 11.056, -0.19], [-0.335, -0.19, 11.125]], "sites_fractional": [["Sc", 0.7102, 0.5377, 0.5316], ["Sc", 0.1414, 0.8951, 0.6022], ["Sc", 0.9283, 0.6449, 0.0164], ["Y", 0.3706, 0.6168, 0.8685], ["Y", 0.2212, 0.3522, 0.8192], ["O", 0.0692, 0.4392, 0.7184], ["O", 0.3157, 0.5205, 0.4615], ["Sc", 0.6171, 0.8465, 0.525], ["O", 0.4691, 0.0297, 0.8381], ["O", 0.9112, 0.3129, 0.2234], ["O", 0.3239, 0.5069, 0.7099], ["O", 0.0609, 0.5559, 0.109], ["O", 0.7947, 0.1932, 0.5346], ["Sc", 0.8585, 0.2948, 0.4032], ["O", 0.3252, 0.4511, 0.9758], ["O", 0.8608, 0.6446, 0.6086], ["O", 0.5933, 0.2015, 0.0492], ["O", 0.8147, 0.4671, 0.4013], ["Y", 0.351, 0.2274, 0.2463], ["O", 0.4657, 0.8637, 0.0236], ["Y", 0.5502, 0.0242, 0.1169], ["O", 0.0354, 0.3253, 0.4511], ["Sc", 0.8577, 0.7841, 0.7514], ["O", 0.4163, 0.7679, 0.4493], ["Y", 0.057, 0.2017, 0.1344], ["O", 0.6264, 0.353, 0.5142], ["Y", 0.5902, 0.8388, 0.859], ["Sc", 0.6075, 0.1552, 0.8787], ["O", 0.1803, 0.1105, 0.2874], ["O", 0.2642, 0.16, 0.8235], ["O", 0.9612, 0.8544, 0.6124], ["O", 0.2584, 0.7158, 0.9959], ["O", 0.5273, 0.642, 0.1736], ["Y", 0.3889, 0.0978, 0.6694], ["O", 0.2089, 0.719, 0.5856], ["Y", 0.4739, 0.5692, 0.3511], ["Y", 0.1096, 0.8245, 0.9179], ["Y", 0.4377, 0.3785, 0.5747], ["O", 0.8862, 0.4817, 0.9153], ["O", 0.6531, 0.686, 0.4156], ["Sc", 0.7448, 0.2672, 0.1358], ["O", 0.0704, 0.2697, 0.9312], ["O", 0.7604, 0.7148, 0.8939], ["O", 0.7265, 0.1708, 0.2909], ["O", 0.091, 0.8503, 0.4067], ["Sc", 0.2235, 0.493, 0.1172], ["Sc", 0.8085, 0.9862, 0.3064], ["Y", 0.9572, 0.4996, 0.2616], ["O", 0.7167, 0.9134, 0.1655], ["O", 0.6844, 0.0009, 0.9337], ["Sc", 0.949, 0.7387, 0.4707], ["O", 0.837, 0.6131, 0.1568], ["O", 0.1295, 0.0175, 0.0126], ["Sc", 0.9288, 0.5336, 0.7461], ["O", 0.5295, 0.5616, 0.5599], ["O", 0.1949, 0.9288, 0.7838], ["O", 0.4884, 0.0415, 0.2983], ["O", 0.7566, 0.4686, 0.7038], ["O", 0.7035, 0.8667, 0.6868], ["Y", 0.2196, 0.7022, 0.3824], ["Y", 0.5987, 0.1477, 0.4437], ["Y", 0.156, 0.1702, 0.482], ["O", 0.2577, 0.288, 0.6186], ["O", 0.1913, 0.3392, 0.1914], ["O", 0.994, 0.6827, 0.8377], ["O", 0.2876, 0.857, 0.2539], ["Sc", 0.7034, 0.4978, 0.8984], ["Y", 0.1026, 0.928, 0.2228], ["Sc", 0.384, 0.6636, 0.6026], ["Y", 0.0704, 0.0942, 0.8177], ["O", 0.5463, 0.2201, 0.6926], ["O", 0.5425, 0.5588, 0.9253], ["O", 0.4035, 0.2213, 0.4442], ["O", 0.7043, 0.3121, 0.8601], ["O", 0.864, 0.1772, 0.0269], ["O", 0.4483, 0.7475, 0.7508], ["O", 0.7234, 0.9735, 0.464], ["O", 0.8561, 0.8124, 0.3404], ["O", 0.8754, 0.1832, 0.7598], ["Sc", 0.8917, 0.2946, 0.9004], ["Sc", 0.3789, 0.9502, 0.4018], ["Sc", 0.3747, 0.7557, 0.1337], ["Y", 0.8563, 0.0286, 0.6269], ["O", 0.9438, 0.0404, 0.2118], ["O", 0.461, 0.3985, 0.2338], ["O", 0.6873, 0.43, 0.0755], ["O", 0.2669, 0.0034, 0.5308], ["O", 0.5055, 0.9903, 0.54], ["O", 0.9903, 0.8177, 0.0704], ["Sc", 0.3182, 0.0287, 0.9376], ["Sc", 0.7165, 0.2939, 0.6711], ["O", 0.3706, 0.1134, 0.0831], ["Sc", 0.5182, 0.4667, 0.0829], ["Y", 0.8584, 0.9713, 0.0219], ["Y", 0.7086, 0.7228, 0.2317], ["Y", 0.15, 0.4713, 0.5491], ["O", 0.9337, 0.9398, 0.8377], ["O", 0.3067, 0.6125, 0.2298], ["O", 0.0508, 0.0738, 0.6113], ["O", 0.0558, 0.5953, 0.412]]}, "run_times": ["r²SCAN and HSE06 on the channel's crystal in our DFT code (4 atoms): 11 s on 16 vCPUs (Intel Xeon).", "melt, quench and vibrations of the glass with PET-MAD, 6 runs (100 atoms): 1,968 to 2,043 s each on 4 vCPUs (AMD EPYC).", "r²SCAN relaxation of the glass in our DFT code, 6 runs (100 atoms): 74 to 296 s each on 16 vCPUs (AMD EPYC).", "levels of the glass in our DFT code, once with HSE06 and twice with dielectric-dependent PBE0, 6 runs (100 atoms): 212 to 437 s each on 16 vCPUs (AMD EPYC, Intel Xeon).", "melt and quench of the insulator on the channel with PET-MAD, 10 runs (282 atoms): 798 to 1,576 s each on 16 vCPUs (AMD EPYC, Intel Xeon).", "r²SCAN relaxation of the stack in our DFT code, 10 runs (372 atoms): 363 to 992 s each on 16 vCPUs (AMD EPYC, Intel Xeon)."]}